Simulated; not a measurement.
{"step": "Si2H6* → SiH3SiH2* + H*", "face": "MnP-type RhSi(011)", "method": "r²SCAN+rVV10 single points in two plane-wave PAW programs, our DFT code and VASP 6.6.1 (at 600 eV, mostly on its GW or hard potentials, with real-space projectors and from a rough start in RPBE), on a saddle and the minima on its two sides, as rev-vdW-DF2 made them from a learned potential's path. They share the slab of 96 atoms, the k-mesh and the smearing. Both values are without spin, so that they can be compared. rev-vdW-DF2 found no moment at the saddle, though r²SCAN may have a lower, magnetic state. The minima needn't be the lowest states of the reactants and products, and a star marks what is adsorbed. This tests the programs, and says nothing of the functional's own error.", "bonded": {"before": "Si to 2 Rh and 1 Si (×2); H to 1 Rh (×2)", "top": "Si to 2 Rh and 1 Si; H to 1 Si; Si to 2 Rh; H to 1 Rh", "after": "Si to 2 Rh and 1 Si; H to 1 Si; Si to 2 Rh; H to 1 Rh"}, "top_above_the_minimum_before_it_eV": {"our DFT code": 0.386, "VASP": 0.383, "difference": "0.003 eV, 0.8% of their mean size"}, "top_above_the_minimum_after_it_eV": {"our DFT code": 0.794, "VASP": 0.794, "difference": "0.000 eV, 0.0% of their mean size"}, "run_times": ["r²SCAN+rVV10 single point on a slab in our DFT code, with a search for lower electronic states, 3 runs (104 atoms): 153 to 334 s each on 16 vCPUs (AMD EPYC, AMD EPYC 9755)."]}